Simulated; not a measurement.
{"material": "amorphous Ho₀.₈Ta₀.₂O₁.₇ on Si", "family": "amorphous insulators on silicon, germanium and other cubic channels", "design": {"channel": "Si", "host": "Ho", "guest": "Ta", "share": 0.2, "nitrogen": 0}, "what": "one cell of amorphous Ho₀.₈Ta₀.₂O₁.₇", "formula": "Ho29Ta7O61", "method": "Quenched from the melt with the learned potential PET-MAD, which also gave the vibrations, and relaxed with its cell in r²SCAN (our DFT code). The gap with vibrations is from one snapshot, so its difference from the gap at rest is noisy. A gap is at Γ. It passes over one filled level for every 20 anions, and up to as many empty ones that are spread over fewer than ten atoms. The optical permittivity is from r²SCAN in VASP.", "check_against_measurements": {"summary": "This method failed its check, against internal photoemission from one group on 12 channels and photoemission from seven groups on silicon. Between channels, a change in the insulator's conduction edge over the channel's valence edge was 0.68 eV off (root mean square), where 0.5 was allowed and predicting no change gives 0.70. A change of insulator was 0.69 eV off for electrons, against 0.64, and 0.87 for holes, against 0.92. Without silica, both were about twice as far off as predicting no change. Against internal photoemission, the conduction edges of insulators other than silica lay 0.5 eV too low on silicon, on average, and 0.5 eV too high on germanium. Barriers for holes were 0.7 eV too high on average, and Al₂O₃'s and HfO₂'s on silicon 0.9 to 2.3 eV too high. Nine of the alloy channels weren't compared, SiGe among them. The channel's gap, which the barrier for electrons subtracts, is unchecked, as are the density, the permittivity and the bonds.", "properties": {}}, "known_limit": "Where our DFT code holds a lanthanide's 4f shell in the core, it uses pslibrary's PAW files with an added f projector. That projector was set by agreement with VASP, so a repeat in VASP isn't wholly independent.", "caveats": ["The learned potential treated Ho as Y. DFT has Ho with its 4f shell in the core, so the edges leave out any 4f levels.", "By our own rule, a cell is partly crystallised if its cations' strongest Bragg peak is over half a perfect crystal's. Glassy ones have 0.15 to 0.4 of it, and some lie between.", "The hybrid's gaps of these glasses can miss those of real films by about 2 eV either way. Silica's is 9.9 eV against a measured 8.9 (Afanas'ev and Stesmans, 2000)."], "quench_ps": 13.8, "partly_crystallised": false, "density_g_cm3": 8.298, "optical_permittivity_zz": 3.776, "gap_ev": {"r2scan": 4.221, "hse06": 5.256, "dielectric_dependent_pbe0": 6.14, "dielectric_dependent_pbe0_with_vibrations": 6.048}, "cations": {"Ho": {"anions_around": 6.345, "median_bond_angstrom": 2.288}, "Ta": {"anions_around": 5.571, "median_bond_angstrom": 1.942}}, "largest_force_left_ev_angstrom": 0.033, "structure_from_learned_potential": {"lattice_angstrom": [[11.288, 0.0, 0.0], [0.0, 11.288, 0.0], [0.0, 0.0, 11.288]], "sites_fractional": [["O", 0.4248, 0.7575, 0.0339], ["O", 0.7725, 0.6387, 0.3629], ["O", 0.3082, 0.2695, 0.7199], ["O", 0.0822, 0.8442, 0.0774], ["Ho", 0.38, 0.5324, 0.5403], ["Ta", 0.8767, 0.214, 0.0125], ["O", 0.3943, 0.5504, 0.727], ["Ho", 0.5909, 0.8213, 0.1122], ["Ho", 0.308, 0.4283, 0.8476], ["O", 0.9326, 0.1859, 0.3673], ["O", 0.7726, 0.2205, 0.1468], ["Ho", 0.8757, 0.8688, 0.0422], ["O", 0.754, 0.7198, 0.085], ["O", 0.5645, 0.9229, 0.4553], ["O", 0.9674, 0.9162, 0.6433], ["Ho", 0.353, 0.3373, 0.1907], ["Ta", 0.6287, 0.5524, 0.3312], ["O", 0.6923, 0.9122, 0.9617], ["Ho", 0.0958, 0.7322, 0.9101], ["Ta", 0.0882, 0.8445, 0.249], ["O", 0.4674, 0.0916, 0.6251], ["O", 0.1862, 0.477, 0.5511], ["Ho", 0.3057, 0.9977, 0.7223], ["O", 0.657, 0.1421, 0.363], ["Ho", 0.6684, 0.0675, 0.5487], ["Ho", 0.8917, 0.627, 0.2171], ["Ta", 0.9006, 0.7758, 0.7052], ["O", 0.7999, 0.7294, 0.5806], ["Ho", 0.2114, 0.2699, 0.5351], ["O", 0.5119, 0.2814, 0.0749], ["O", 0.6586, 0.4949, 0.8326], ["O", 0.3697, 0.9894, 0.3558], ["O", 0.2641, 0.3439, 0.0197], ["Ho", 0.6785, 0.5918, 0.666], ["Ho", 0.0314, 0.4587, 0.6835], ["Ho", 0.3897, 0.828, 0.4556], ["Ta", 0.5113, 0.0428, 0.2958], ["O", 0.5501, 0.7122, 0.2772], ["Ho", 0.6279, 0.3067, 0.2299], ["O", 0.8294, 0.4423, 0.6543], ["O", 0.6948, 0.407, 0.3913], ["Ho", 0.8173, 0.0602, 0.2691], ["Ho", 0.7673, 0.5569, 0.9756], ["Ho", 0.997, 0.0551, 0.5111], ["Ho", 0.296, 0.9365, 0.0491], ["O", 0.0225, 0.3073, 0.5614], ["O", 0.1761, 0.0837, 0.5942], ["O", 0.6629, 0.9401, 0.2451], ["O", 0.1147, 0.3942, 0.8415], ["O", 0.8197, 0.9738, 0.4484], ["O", 0.8433, 0.1485, 0.6217], ["O", 0.7071, 0.5057, 0.1741], ["O", 0.0183, 0.662, 0.7278], ["O", 0.6392, 0.2662, 0.6087], ["O", 0.4104, 0.341, 0.5248], ["Ho", 0.1453, 0.5168, 0.3541], ["Ho", 0.0943, 0.4628, 0.0534], ["O", 0.5678, 0.5944, 0.4957], ["O", 0.9088, 0.0544, 0.091], ["Ho", 0.8809, 0.0463, 0.7802], ["O", 0.7745, 0.7154, 0.8135], ["O", 0.2353, 0.6019, 0.9185], ["O", 0.2376, 0.8625, 0.8682], ["O", 0.492, 0.9361, 0.8298], ["O", 0.4842, 0.4736, 0.2644], ["O", 0.3322, 0.0899, 0.9074], ["O", 0.0635, 0.6974, 0.3227], ["O", 0.5257, 0.2762, 0.8154], ["O", 0.0039, 0.4749, 0.234], ["O", 0.9421, 0.8651, 0.8589], ["O", 0.9883, 0.1564, 0.8838], ["O", 0.9659, 0.6136, 0.0165], ["O", 0.196, 0.0915, 0.1098], ["O", 0.0785, 0.9887, 0.3352], ["O", 0.7224, 0.9418, 0.7007], ["O", 0.2053, 0.3034, 0.3334], ["Ho", 0.3748, 0.7241, 0.8213], ["Ho", 0.8342, 0.3099, 0.5014], ["O", 0.3168, 0.6484, 0.397], ["O", 0.242, 0.5125, 0.1855], ["O", 0.5585, 0.7241, 0.7533], ["Ho", 0.169, 0.1943, 0.9447], ["O", 0.4593, 0.199, 0.2836], ["Ho", 0.7238, 0.3239, 0.7883], ["Ho", 0.5184, 0.136, 0.9595], ["Ta", 0.4718, 0.2523, 0.6554], ["Ho", 0.0891, 0.1778, 0.2422], ["O", 0.7507, 0.1549, 0.8968], ["O", 0.8426, 0.3714, 0.9491], ["O", 0.0273, 0.2747, 0.0805], ["O", 0.9065, 0.8404, 0.2363], ["Ho", 0.3683, 0.6533, 0.2032], ["O", 0.4786, 0.0045, 0.1254], ["O", 0.2571, 0.8215, 0.2264], ["Ta", 0.6353, 0.8593, 0.8124], ["Ho", 0.7231, 0.8187, 0.4041], ["O", 0.3421, 0.826, 0.638]]}, "structure_after_r2scan": {"lattice_angstrom": [[11.264, 0.287, 0.139], [0.287, 11.358, 0.111], [0.139, 0.111, 10.999]], "sites_fractional": [["O", 0.433, 0.758, 0.0211], ["O", 0.7694, 0.6349, 0.3619], ["O", 0.3044, 0.2716, 0.7189], ["O", 0.0564, 0.8359, 0.0751], ["Ho", 0.3755, 0.5279, 0.5381], ["Ta", 0.8759, 0.2233, 0.0126], ["O", 0.3961, 0.5461, 0.7261], ["Ho", 0.5848, 0.8204, 0.1152], ["Ho", 0.3121, 0.4232, 0.8481], ["O", 0.9344, 0.1882, 0.3706], ["O", 0.7814, 0.2374, 0.1591], ["Ho", 0.8592, 0.8779, 0.049], ["O", 0.7532, 0.7236, 0.0874], ["O", 0.5839, 0.9202, 0.4588], ["O", 0.9791, 0.9136, 0.6454], ["Ho", 0.3557, 0.3354, 0.1957], ["Ta", 0.63, 0.5528, 0.3246], ["O", 0.6777, 0.9199, 0.964], ["Ho", 0.0927, 0.7328, 0.9102], ["Ta", 0.0813, 0.8412, 0.2455], ["O", 0.4653, 0.0975, 0.6072], ["O", 0.1845, 0.4776, 0.5566], ["Ho", 0.3139, 0.9935, 0.7149], ["O", 0.6571, 0.1385, 0.3654], ["Ho", 0.6765, 0.0657, 0.5519], ["Ho", 0.8947, 0.6282, 0.2128], ["Ta", 0.8991, 0.7812, 0.704], ["O", 0.806, 0.7313, 0.5758], ["Ho", 0.2088, 0.2715, 0.5379], ["O", 0.5174, 0.2684, 0.0852], ["O", 0.6468, 0.5088, 0.8371], ["O", 0.3847, 0.9487, 0.3518], ["O", 0.2677, 0.334, 0.024], ["Ho", 0.6785, 0.6007, 0.6631], ["Ho", 0.0255, 0.4615, 0.6903], ["Ho", 0.4311, 0.7954, 0.4639], ["Ta", 0.5136, 0.0304, 0.3007], ["O", 0.5378, 0.7097, 0.2751], ["Ho", 0.6207, 0.2983, 0.2467], ["O", 0.821, 0.4452, 0.6597], ["O", 0.6904, 0.408, 0.3978], ["Ho", 0.823, 0.0672, 0.2725], ["Ho", 0.7686, 0.5647, 0.9708], ["Ho", 0.0039, 0.0525, 0.5118], ["Ho", 0.2985, 0.9383, 0.043], ["O", 0.0215, 0.3185, 0.5633], ["O", 0.178, 0.0877, 0.5944], ["O", 0.67, 0.9438, 0.2367], ["O", 0.1179, 0.3964, 0.8464], ["O", 0.8293, 0.9768, 0.4519], ["O", 0.8501, 0.146, 0.6209], ["O", 0.7079, 0.513, 0.1704], ["O", 0.0177, 0.6626, 0.7302], ["O", 0.6408, 0.2628, 0.6151], ["O", 0.4102, 0.3416, 0.516], ["Ho", 0.1441, 0.517, 0.3572], ["Ho", 0.1009, 0.4618, 0.0545], ["O", 0.5554, 0.6109, 0.4992], ["O", 0.8995, 0.0578, 0.0849], ["Ho", 0.8848, 0.0493, 0.7873], ["O", 0.7724, 0.7147, 0.8141], ["O", 0.2364, 0.5974, 0.9267], ["O", 0.2382, 0.8591, 0.8686], ["O", 0.5058, 0.9673, 0.8031], ["O", 0.4856, 0.4695, 0.2657], ["O", 0.3327, 0.0846, 0.904], ["O", 0.0584, 0.6941, 0.3219], ["O", 0.5118, 0.2813, 0.819], ["O", 0.0066, 0.4744, 0.2381], ["O", 0.9316, 0.8642, 0.8635], ["O", 0.991, 0.1622, 0.8793], ["O", 0.9664, 0.6061, 0.0121], ["O", 0.1851, 0.0848, 0.1036], ["O", 0.07, 0.9877, 0.3268], ["O", 0.7412, 0.9359, 0.7022], ["O", 0.2043, 0.3013, 0.3335], ["Ho", 0.375, 0.7147, 0.8228], ["Ho", 0.837, 0.3114, 0.5093], ["O", 0.3143, 0.6485, 0.394], ["O", 0.2448, 0.5097, 0.1874], ["O", 0.5568, 0.7364, 0.7507], ["Ho", 0.1697, 0.1971, 0.9375], ["O", 0.4488, 0.1846, 0.2977], ["Ho", 0.706, 0.3344, 0.7961], ["Ho", 0.5188, 0.1298, 0.9594], ["Ta", 0.4699, 0.2521, 0.6502], ["Ho", 0.0902, 0.1833, 0.2423], ["O", 0.7495, 0.1627, 0.8988], ["O", 0.8353, 0.377, 0.9416], ["O", 0.0255, 0.2784, 0.0787], ["O", 0.8954, 0.8416, 0.2465], ["Ho", 0.3634, 0.6507, 0.1985], ["O", 0.4749, 0.0011, 0.1238], ["O", 0.2455, 0.8146, 0.203], ["Ta", 0.6354, 0.8641, 0.8103], ["Ho", 0.7481, 0.823, 0.3978], ["O", 0.3518, 0.8207, 0.6404]]}, "run_times": ["r²SCAN and HSE06 on the channel's crystal in our DFT code (8 atoms): 26 s on 16 vCPUs (Intel Xeon).", "melt, quench and vibrations of the glass with PET-MAD, 6 runs (97 atoms): 1,754 to 2,064 s each on 4 vCPUs (AMD EPYC).", "r²SCAN relaxation of the glass in our DFT code, 6 runs (97 atoms): 87 to 272 s each on 16 vCPUs (AMD EPYC).", "levels of the glass in our DFT code, once with HSE06 and twice with dielectric-dependent PBE0, 6 runs (97 atoms): 202 to 281 s each on 16 vCPUs (AMD EPYC).", "melt and quench of the insulator on the channel with PET-MAD, 10 runs (212 atoms): 941 to 1,271 s each on 16 vCPUs (AMD EPYC).", "r²SCAN relaxation of the stack in our DFT code, 10 runs (212 atoms): 132 to 377 s each on 16 vCPUs (AMD EPYC, Intel Xeon)."]}